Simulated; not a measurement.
{"formula": "CsMgH3", "space_group": "R-3m", "property": "point defect", "of": {"defect": "Cu on Mg's site", "site": ["Mg", "6c", 0, 0, 0.3791]}, "method": {"name": "DD-RSH-CAM supercell at one k-point, with the atoms held where r²SCAN left them after a search in PBEsol, and corrected for its size", "program": "VASP 6.6.1, with our DFT code for the band gap and the permittivities, and pydefect 0.10.1 for the correction", "known_error": "Only four levels of V to Ni in semiconductors were checked, which were 0.5 eV from measured ones on average and up to 1.2."}, "notes": ["Where Cu has a partly filled d or f shell, its levels are less sure, since its structures and spins come from semilocal functionals, and a hybrid too can misplace such a shell.", "The remaining notes are on the crystal's structure and ground state.", "The measured crystal that matches it was made under high pressure, and may be only metastable at normal pressure.", "The gap in r²SCAN is typically 20 to 30% too narrow, by our tests."], "caution": "Some of these results are doubtful; see the notes after them.", "structure": {"cell": {"a": 6.232, "c": 22.249}, "sites": [["Cs", "3a", 0, 0, 0], ["Cs", "6c", 0, 0, 0.2132], ["Mg", "3b", 0, 0, 0.5], ["Mg", "6c", 0, 0, 0.3791], ["H", "9e", 0.5, 0, 0], ["H", "18h", 0.1362, 0.8638, 0.5591]], "relaxed_in": "r²SCAN", "starting_structure": "a measured one, of the deuterated compound, from the Crystallography Open Database"}, "values": {"host_band_gap_eV": 5.01, "stable_charges": [3, 2, 1, 0, -1], "further_charges_may_be_stable": true, "transition_levels": [{"charges": "+3/+2", "above_valence_band_eV": 0.76, "below_conduction_band_eV": 4.25}, {"charges": "+2/+1", "above_valence_band_eV": 1.8, "below_conduction_band_eV": 3.21}, {"charges": "+1/0", "above_valence_band_eV": 2.74, "below_conduction_band_eV": 2.27}, {"charges": "0/-1", "above_valence_band_eV": 3.41, "below_conduction_band_eV": 1.6}]}, "ground_state": {"method": "r²SCAN", "program": "our DFT code", "energy_above_hull_meV_per_atom": 0, "magnetic_order": "none"}, "notes_on_the_results": {"notes": ["Charges from +3 to −3 were calculated, in a supercell of 60 atoms whose images lie 10.3 Å apart. There, at one mean-value k-point, away from Γ, VASP relaxed 28 defect structures with PBEsol, and then, with r²SCAN, the best at each charge that the defect held. A relaxation stops, often at its first step in the second functional, once it is predicted to gain under 4 meV more in the first or 8 meV in the second, and that gain is counted. One that runs out of steps may have up to 50 meV left. The size correction (after Kumagai and Oba) uses a static permittivity of 7.9. Of two sites it is on the one that is lowest at a charge of −1, by 0.10 eV in PBEsol. Its other charges were started only there, and on another site its levels may differ.", "VASP then ran DD-RSH-CAM on seven of the defect's structures and on the perfect cell, with the atoms held. Those are the states that were stable in r²SCAN or might become so, with any other spin that lay lowest in PBEsol but that neither of the two could hold, and the hybrid hasn't tested any other charge. The valence-band top is the perfect cell's highest level, moved by r²SCAN's step from its k-point to the true top, and the gap of 5.0 eV is DD-RSH-CAM's by our DFT code. DD-RSH-CAM's share of exact exchange falls from 100% at short range to 30% at long range, which is the inverse of the crystal's electronic permittivity, and is half way between at 0.4 Å.", "As the Fermi level rises through the gap, the defect's charge goes from +3 to +2, then +1, then 0, then −1. (+3/+2) lies 0.76 eV above the valence-band top and 4.25 eV below the conduction-band bottom. (+2/+1) lies 1.80 eV above the valence-band top and 3.21 eV below the conduction-band bottom. (+1/0) lies 2.74 eV above the valence-band top and 2.27 eV below the conduction-band bottom. (0/−1) lies 3.41 eV above the valence-band top and 1.60 eV below the conduction-band bottom.", "Counting from the valence-band top, the study from r²SCAN's energies, in HSE06's gap of 3.7 eV, has (+3/+2) at 0.64 eV; (+2/+1) at 0.70 eV; (+1/0) at 2.33 eV; (0/−1) at 2.35 eV. That puts (+3/+2) 3.03 eV, (+2/+1) 2.98 eV, (+1/0) 1.35 eV and (0/−1) 1.33 eV below HSE06's conduction-band bottom.", "At a charge of −1, it has 4 H at 1.66 to 1.82 Å, where Mg had 6 H at 2.01 to 2.07 Å (of which 2 H are now 2.95 to 3.21 Å away), and lies 0.8 Å off the site. At a charge of 0, with one unpaired electron and 92% of the atoms' spin on one Cu, it has 5 H at 1.66 to 1.79 Å, where Mg had 6 H at 2.01 to 2.07 Å (of which 1 H is now 2.95 Å away), and lies 0.5 Å off the site. At a charge of +1, it has 5 H at 1.61 to 2.18 Å, where Mg had 6 H at 2.01 to 2.07 Å (of which 1 H is now 2.95 Å away), and lies 0.4 Å off the site, and 2 H atoms have moved 2.7 to 3.1 Å off their sites, and two H have formed a bond of 0.80 Å. At a charge of +2, with one unpaired electron and 87% of the atoms' spin on one Cu, it has 5 H at 1.62 to 2.17 Å, where Mg had 6 H at 2.01 to 2.07 Å (of which 1 H is now 2.81 Å away), and lies 0.4 Å off the site, and 2 H atoms have moved 2.9 to 3.3 Å off their sites, and two H have formed a bond of 0.76 Å. At a charge of +3, it has 4 H at 1.48 to 1.53 Å, where Mg had 6 H at 2.01 to 2.07 Å (of which 2 H are now 2.21 to 2.85 Å away), and lies 0.4 Å off the site, and 2 H atoms have moved 3.0 to 3.4 Å off their sites, and two H have formed a bond of 0.76 Å.", "At a charge of +1, DD-RSH-CAM leaves a force of 1.0 eV/Å, net of any in the perfect cell, on an atom, so that state might gain up to some tenths of an eV by relaxing.", "No charge more positive than +3 was calculated, though it may reach one, so a level may be missing. Each charge's spin was chosen at a k-point that splits degenerate levels, and in PBEsol unless another came close there, so a higher one may be the true one. Only the nearest neighbours are listed, so longer bonds may be left out.", "Another form of this crystal is 3 meV per atom lower, so this one may be unstable to a distortion that this supercell can't hold."]}, "run_times": {"this_property": ["Our DFT code, r²SCAN DFPT permittivity and Born charges with their ground state (15 atoms, 49 k-points, further k-points of its own for the field's response): 11 s on 16 vCPUs (AMD EPYC).", "Our DFT code, RPA@r²SCAN dielectric matrix at one q-point with its ground state (15 atoms, 4 k-points, 1,041 empty bands, 150 eV screening cutoff): 10 s on 16 vCPUs (AMD EPYC).", "Our DFT code, DD-RSH-CAM single point (15 atoms, 25 k-points): 12 s on 16 vCPUs (AMD EPYC).", "Our DFT code, DD-RSH-CAM's screened stand-in single point with band energies (15 atoms, 25 k-points, bands at 2 k-points): 40 s on 16 vCPUs (Intel Xeon).", "Our DFT code, r²SCAN single point (15 atoms, 49 k-points): 6 s on 4 vCPUs (Intel Xeon).", "Our DFT code, HSE06 single point with band energies (15 atoms, 25 k-points, bands at 2 k-points): 21 s on 16 vCPUs (AMD EPYC).", "Our DFT code, r²SCAN single point with band energies (15 atoms, 108 k-points, bands at 4 k-points): 10 s on 4 vCPUs (Intel Xeon).", "Our DFT code, r²SCAN DFPT Γ-point phonons, permittivity and Born charges with their ground state (15 atoms, 49 k-points, further k-points of its own for the field's response): 17 s on 16 vCPUs (AMD EPYC).", "pydefect, finite-size charge corrections, 37 runs: 2 to 4 s each on 4 vCPUs, summing to 93 s.", "Its runs, timed or not, include those on the perfect crystal, and the semilocal search for the defect's structures."]}}